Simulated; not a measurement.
{"formula": "CuAlO2", "space_group": "R-3m", "property": "permittivity and refractive index", "units": {}, "notes": ["The starting structure is a calculated one from the Materials Project, with 4 atoms in the primitive cell.", "A method without structure_from relaxed the crystal itself. Its time sums all of its runs on this crystal, with any search of magnetic orders. A method with structure_from starts from that ground state, whose runs its time leaves out, and so does one with relaxed_again_from, which then relaxes the crystal by its own method. Runs on elements and free atoms, which many crystals share, are mostly left out too. Machines differ, so like runs' times can differ severalfold. K-points are counted before symmetry."], "caution": "Some of these results are doubtful; see the notes after them.", "calculated": {"the local density approximation": [{"method": "LDA", "program": "our DFT code", "structure_from": "LDA", "calculation": "the dielectric response", "qualified_as": {"refractive index": "of the electrons alone, at long wavelengths", "birefringence": "of the electrons alone, at long wavelengths; in size"}, "caution": "Some of these results are doubtful; see the notes after them.", "values": {"static permittivity": 9.47, "electronic permittivity": 5.69, "refractive index": 2.39, "birefringence": 0.372}, "details": {"static permittivity": "a mean over directions, with 10.7 along a and 7.02 along c of the calculated R-3m cell", "electronic permittivity": "a mean over directions, with 6.27 along a and 4.55 along c of the calculated R-3m cell", "refractive index": "a mean over directions, with 2.5 along a and 2.13 along c of the calculated R-3m cell"}, "vCPU_hours": 0.022, "longest_run": "Our DFT code, LDA DFPT Γ-point phonons, permittivity and Born charges with their ground state (4 atoms, 400 k-points, 400-point k-mesh for the density and further k-points of its own for the field's response): 20 s on 4 vCPUs (AMD EPYC)"}], "GGAs": [{"method": "BLYP", "program": "our DFT code", "structure_from": "BLYP", "calculation": "the dielectric response", "qualified_as": {"refractive index": "of the electrons alone, at long wavelengths", "birefringence": "of the electrons alone, at long wavelengths; in size"}, "caution": "Some of these results are doubtful; see the notes after them.", "values": {"static permittivity": 9.52, "electronic permittivity": 5.25, "refractive index": 2.29, "birefringence": 0.263}, "details": {"static permittivity": "a mean over directions, with 10.6 along a and 7.34 along c of the calculated R-3m cell", "electronic permittivity": "a mean over directions, with 5.65 along a and 4.47 along c of the calculated R-3m cell", "refractive index": "a mean over directions, with 2.38 along a and 2.11 along c of the calculated R-3m cell"}, "vCPU_hours": 0.018, "longest_run": "Our DFT code, BLYP DFPT Γ-point phonons, permittivity and Born charges with their ground state (4 atoms, 432 k-points, 432-point k-mesh for the density and further k-points of its own for the field's response): 16 s on 4 vCPUs (AMD EPYC)"}, {"method": "PBE", "program": "our DFT code", "structure_from": "PBE", "calculation": "the dielectric response", "qualified_as": {"refractive index": "of the electrons alone, at long wavelengths", "birefringence": "of the electrons alone, at long wavelengths; in size"}, "values": {"static permittivity": 9.69, "electronic permittivity": 5.59, "refractive index": 2.36, "birefringence": 0.322}, "details": {"static permittivity": "a mean over directions, with 10.9 along a and 7.34 along c of the calculated R-3m cell", "electronic permittivity": "a mean over directions, with 6.08 along a and 4.6 along c of the calculated R-3m cell", "refractive index": "a mean over directions, with 2.47 along a and 2.14 along c of the calculated R-3m cell"}, "vCPU_hours": 0.1, "longest_run": "Our DFT code, PBE DFPT Γ-point phonons, permittivity and Born charges with their ground state (4 atoms, 432 k-points, 576-point k-mesh for the field's response in a reduced basis): 94 s on 4 vCPUs (Intel Xeon)"}, {"method": "PBEsol", "program": "our DFT code", "structure_from": "PBEsol", "calculation": "the dielectric response", "qualified_as": {"refractive index": "of the electrons alone, at long wavelengths", "birefringence": "of the electrons alone, at long wavelengths; in size"}, "values": {"static permittivity": 9.65, "electronic permittivity": 5.74, "refractive index": 2.4, "birefringence": 0.361}, "details": {"static permittivity": "a mean over directions, with 10.9 along a and 7.2 along c of the calculated R-3m cell", "electronic permittivity": "a mean over directions, with 6.3 along a and 4.62 along c of the calculated R-3m cell", "refractive index": "a mean over directions, with 2.51 along a and 2.15 along c of the calculated R-3m cell"}, "vCPU_hours": 0.023, "longest_run": "Our DFT code, PBEsol DFPT Γ-point phonons, permittivity and Born charges with their ground state (4 atoms, 400 k-points, 400-point k-mesh for the density and further k-points of its own for the field's response): 21 s on 4 vCPUs (AMD EPYC)"}, {"method": "PBEsol", "program": "our DFT code", "structure_from": "r²SCAN", "calculation": "the electrons' response", "qualified_as": {"electronic permittivity": "on the structure from r²SCAN", "refractive index": "on the structure from r²SCAN, of the electrons alone, at long wavelengths", "birefringence": "on the structure from r²SCAN, of the electrons alone, at long wavelengths; in size"}, "values": {"electronic permittivity": 5.77, "refractive index": 2.4, "birefringence": 0.358}, "details": {"electronic permittivity": "a mean over directions, with 6.32 along a and 4.65 along c of the calculated R-3m cell", "refractive index": "a mean over directions, with 2.51 along a and 2.16 along c of the calculated R-3m cell"}, "vCPU_hours": 0.019, "longest_run": "Our DFT code, PBEsol DFPT permittivity and Born charges with their ground state (4 atoms, 400 k-points, 400-point k-mesh for the density and further k-points of its own for the field's response): 13 s on 4 vCPUs (AMD EPYC)"}, {"method": "revPBE", "program": "our DFT code", "structure_from": "revPBE", "calculation": "the dielectric response", "qualified_as": {"refractive index": "of the electrons alone, at long wavelengths", "birefringence": "of the electrons alone, at long wavelengths; in size"}, "caution": "Some of these results are doubtful; see the notes after them.", "values": {"static permittivity": 9.76, "electronic permittivity": 5.53, "refractive index": 2.35, "birefringence": 0.303}, "details": {"static permittivity": "a mean over directions, with 10.9 along a and 7.44 along c of the calculated R-3m cell", "electronic permittivity": "a mean over directions, with 5.99 along a and 4.6 along c of the calculated R-3m cell", "refractive index": "a mean over directions, with 2.45 along a and 2.15 along c of the calculated R-3m cell"}, "vCPU_hours": 0.018, "longest_run": "Our DFT code, revPBE DFPT Γ-point phonons, permittivity and Born charges with their ground state (4 atoms, 432 k-points, 432-point k-mesh for the density and further k-points of its own for the field's response): 16 s on 4 vCPUs (AMD EPYC)"}, {"method": "RPBE", "program": "our DFT code", "structure_from": "RPBE", "calculation": "the dielectric response", "qualified_as": {"refractive index": "of the electrons alone, at long wavelengths", "birefringence": "of the electrons alone, at long wavelengths; in size"}, "caution": "Some of these results are doubtful; see the notes after them.", "values": {"static permittivity": 9.79, "electronic permittivity": 5.51, "refractive index": 2.35, "birefringence": 0.296}, "details": {"static permittivity": "a mean over directions, with 11 along a and 7.47 along c of the calculated R-3m cell", "electronic permittivity": "a mean over directions, with 5.96 along a and 4.61 along c of the calculated R-3m cell", "refractive index": "a mean over directions, with 2.44 along a and 2.15 along c of the calculated R-3m cell"}, "vCPU_hours": 0.0089, "longest_run": "Our DFT code, RPBE DFPT Γ-point phonons, permittivity and Born charges with their ground state (4 atoms, 432 k-points, 432-point k-mesh for the density and further k-points of its own for the field's response): 8 s on 4 vCPUs (AMD EPYC)"}], "GGAs with dispersion forces": [{"method": "PBE+D3", "program": "our DFT code", "structure_from": "PBE+D3", "calculation": "the dielectric response", "qualified_as": {"refractive index": "of the electrons alone, at long wavelengths", "birefringence": "of the electrons alone, at long wavelengths; in size"}, "values": {"static permittivity": 9.6, "electronic permittivity": 5.65, "refractive index": 2.38, "birefringence": 0.343}, "details": {"static permittivity": "a mean over directions, with 10.8 along a and 7.22 along c of the calculated R-3m cell", "electronic permittivity": "a mean over directions, with 6.18 along a and 4.59 along c of the calculated R-3m cell", "refractive index": "a mean over directions, with 2.49 along a and 2.14 along c of the calculated R-3m cell"}, "vCPU_hours": 0.11, "longest_run": "Our DFT code, PBE+D3 DFPT Γ-point phonons, permittivity and Born charges with their ground state (4 atoms, 432 k-points, 576-point k-mesh for the field's response in a reduced basis): 97 s on 4 vCPUs (Intel Xeon)"}, {"method": "revPBE+D3", "program": "our DFT code", "structure_from": "revPBE+D3", "calculation": "the dielectric response", "qualified_as": {"refractive index": "of the electrons alone, at long wavelengths", "birefringence": "of the electrons alone, at long wavelengths; in size"}, "caution": "Some of these results are doubtful; see the notes after them.", "values": {"static permittivity": 9.59, "electronic permittivity": 5.65, "refractive index": 2.38, "birefringence": 0.344}, "details": {"static permittivity": "a mean over directions, with 10.8 along a and 7.19 along c of the calculated R-3m cell", "electronic permittivity": "a mean over directions, with 6.18 along a and 4.59 along c of the calculated R-3m cell", "refractive index": "a mean over directions, with 2.49 along a and 2.14 along c of the calculated R-3m cell"}, "vCPU_hours": 0.02, "longest_run": "Our DFT code, revPBE+D3 DFPT Γ-point phonons, permittivity and Born charges with their ground state (4 atoms, 432 k-points, 432-point k-mesh for the density and further k-points of its own for the field's response): 18 s on 4 vCPUs (AMD EPYC)"}], "meta-GGAs": [{"method": "r²SCAN", "program": "our DFT code", "structure_from": "r²SCAN", "calculation": "the dielectric response", "qualified_as": {"refractive index": "of the electrons alone, at long wavelengths", "birefringence": "of the electrons alone, at long wavelengths; in size"}, "values": {"static permittivity": 9.05, "electronic permittivity": 5.25, "refractive index": 2.29, "birefringence": 0.358}, "details": {"static permittivity": "a mean over directions, with 10.2 along a and 6.72 along c of the calculated R-3m cell", "electronic permittivity": "a mean over directions, with 5.78 along a and 4.19 along c of the calculated R-3m cell", "refractive index": "a mean over directions, with 2.4 along a and 2.05 along c of the calculated R-3m cell"}, "vCPU_hours": 0.014, "longest_run": "Our DFT code, r²SCAN DFPT Γ-point phonons, permittivity and Born charges with their ground state (4 atoms, 400 k-points, further k-points of its own for the field's response): 13 s on 4 vCPUs (AMD EPYC)"}, {"method": "r²SCAN", "program": "VASP 6.6.1", "structure_from": "r²SCAN", "calculation": "the dielectric response", "qualified_as": {"refractive index": "of the electrons alone, at long wavelengths", "birefringence": "of the electrons alone, at long wavelengths; in size"}, "notes": ["VASP calculated the response to a field from finite fields, and the vibrations at Γ from displacements in r²SCAN, for the crystal as our DFT code relaxed it."], "values": {"static permittivity": 8.98, "electronic permittivity": 5.22, "refractive index": 2.29, "birefringence": 0.35}, "details": {"static permittivity": "a mean over directions, with 10.1 along a and 6.72 along c of the calculated R-3m cell", "electronic permittivity": "a mean over directions, with 5.74 along a and 4.19 along c of the calculated R-3m cell", "refractive index": "a mean over directions, with 2.4 along a and 2.05 along c of the calculated R-3m cell"}}, {"method": "r²SCAN", "program": "our DFT code", "structure_from": "r²SCAN+rVV10", "calculation": "the dielectric response", "qualified_as": {"refractive index": "of the electrons alone, at long wavelengths", "birefringence": "of the electrons alone, at long wavelengths; in size"}, "values": {"electronic permittivity": 5.27, "refractive index": 2.3, "birefringence": 0.364}, "details": {"electronic permittivity": "a mean over directions, with 5.81 along a and 4.19 along c of the calculated R-3m cell", "refractive index": "a mean over directions, with 2.41 along a and 2.05 along c of the calculated R-3m cell"}, "vCPU_hours": 0.042, "longest_run": "Our DFT code, r²SCAN+rVV10 finite-difference Γ-point phonons with their ground state (4 atoms, 400 k-points): 23 s on 4 vCPUs (AMD EPYC)", "time_is_shared_with": ["r²SCAN+rVV10"]}, {"method": "r²SCAN", "program": "our DFT code", "structure_from": "r²SCAN+D4", "calculation": "the dielectric response", "qualified_as": {"refractive index": "of the electrons alone, at long wavelengths", "birefringence": "of the electrons alone, at long wavelengths; in size"}, "values": {"electronic permittivity": 5.27, "refractive index": 2.3, "birefringence": 0.365}, "details": {"electronic permittivity": "a mean over directions, with 5.81 along a and 4.19 along c of the calculated R-3m cell", "refractive index": "a mean over directions, with 2.41 along a and 2.05 along c of the calculated R-3m cell"}, "vCPU_hours": 0.044, "longest_run": "Our DFT code, r²SCAN+D4 finite-difference Γ-point phonons with their ground state (4 atoms, 400 k-points): 24 s on 4 vCPUs (Intel Xeon)", "time_is_shared_with": ["r²SCAN+D4"]}, {"method": "r²SCAN with independent particles and r²SCAN's gap", "program": "our DFT code", "structure_from": "r²SCAN", "calculation": "an absorption spectrum", "qualified_as": {"electronic permittivity": "a mean over directions"}, "values": {"electronic permittivity": 5.27}, "vCPU_hours": 0.02, "longest_run": "Our DFT code, r²SCAN single point with independent-particle optics (4 atoms, 400 k-points, 11 empty bands): 14 s on 4 vCPUs (AMD EPYC)", "time_is_shared_with": ["r²SCAN with independent particles and r²SCAN's gap, at 589 nm", "r²SCAN with independent particles and r²SCAN's gap, at long wavelengths"]}, {"method": "r²SCAN with independent particles and r²SCAN's gap, at 589 nm", "program": "our DFT code", "structure_from": "r²SCAN", "calculation": "an absorption spectrum", "qualified_as": {"refractive index": "a mean over directions", "birefringence": "in size"}, "values": {"refractive index": 2.54, "birefringence": 0.609}, "vCPU_hours": 0.02, "longest_run": "Our DFT code, r²SCAN single point with independent-particle optics (4 atoms, 400 k-points, 11 empty bands): 14 s on 4 vCPUs (AMD EPYC)", "time_is_shared_with": ["r²SCAN with independent particles and r²SCAN's gap", "r²SCAN with independent particles and r²SCAN's gap, at long wavelengths"]}, {"method": "r²SCAN with independent particles and r²SCAN's gap, at long wavelengths", "program": "our DFT code", "structure_from": "r²SCAN", "calculation": "an absorption spectrum", "qualified_as": {"refractive index": "a mean over directions", "birefringence": "in size"}, "values": {"refractive index": 2.3, "birefringence": 0.371}, "vCPU_hours": 0.02, "longest_run": "Our DFT code, r²SCAN single point with independent-particle optics (4 atoms, 400 k-points, 11 empty bands): 14 s on 4 vCPUs (AMD EPYC)", "time_is_shared_with": ["r²SCAN with independent particles and r²SCAN's gap", "r²SCAN with independent particles and r²SCAN's gap, at 589 nm"]}, {"method": "r²SCAN+D3", "program": "our DFT code", "structure_from": "r²SCAN+D3", "calculation": "the dielectric response", "qualified_as": {"refractive index": "of the electrons alone, at long wavelengths", "birefringence": "of the electrons alone, at long wavelengths; in size"}, "caution": "Some of these results are doubtful; see the notes after them.", "values": {"static permittivity": 9.02, "electronic permittivity": 5.28, "refractive index": 2.3, "birefringence": 0.367}, "details": {"static permittivity": "a mean over directions, with 10.2 along a and 6.67 along c of the calculated R-3m cell", "electronic permittivity": "a mean over directions, with 5.83 along a and 4.19 along c of the calculated R-3m cell", "refractive index": "a mean over directions, with 2.41 along a and 2.05 along c of the calculated R-3m cell"}, "vCPU_hours": 0.031, "longest_run": "Our DFT code, r²SCAN+D3 DFPT Γ-point phonons, permittivity and Born charges with their ground state (4 atoms, 400 k-points, 400-point k-mesh for the density and further k-points of its own for the field's response): 28 s on 4 vCPUs (Intel Xeon)"}, {"method": "r²SCAN+D4", "program": "our DFT code", "structure_from": "r²SCAN+D4", "calculation": "the dielectric response", "values": {"static permittivity": 9.03}, "details": {"static permittivity": "a mean over directions, with 10.2 along a and 6.68 along c of the calculated R-3m cell"}, "vCPU_hours": 0.044, "longest_run": "Our DFT code, r²SCAN+D4 finite-difference Γ-point phonons with their ground state (4 atoms, 400 k-points): 24 s on 4 vCPUs (Intel Xeon)", "time_is_shared_with": ["r²SCAN"]}, {"method": "r²SCAN+rVV10", "program": "our DFT code", "structure_from": "r²SCAN+rVV10", "calculation": "the dielectric response", "values": {"static permittivity": 9.02}, "details": {"static permittivity": "a mean over directions, with 10.2 along a and 6.68 along c of the calculated R-3m cell"}, "vCPU_hours": 0.042, "longest_run": "Our DFT code, r²SCAN+rVV10 finite-difference Γ-point phonons with their ground state (4 atoms, 400 k-points): 23 s on 4 vCPUs (AMD EPYC)", "time_is_shared_with": ["r²SCAN"]}], "hybrid functionals": [{"method": "B3LYP", "program": "our DFT code", "structure_from": "B3LYP", "calculation": "the dielectric response", "qualified_as": {"refractive index": "of the electrons alone, at long wavelengths", "birefringence": "of the electrons alone, at long wavelengths; in size"}, "values": {"static permittivity": 8.44, "electronic permittivity": 4.45, "refractive index": 2.11, "birefringence": 0.225}, "details": {"static permittivity": "a mean over directions, with 9.51 along a and 6.28 along c of the calculated R-3m cell", "electronic permittivity": "a mean over directions, with 4.76 along a and 3.83 along c of the calculated R-3m cell", "refractive index": "a mean over directions, with 2.18 along a and 1.96 along c of the calculated R-3m cell"}, "vCPU_hours": 1.9, "longest_run": "Our DFT code, B3LYP DFPT Γ-point phonons with their ground state (4 atoms, 432 k-points): 4.9 min on 16 vCPUs (Intel Xeon)"}, {"method": "HSE06", "program": "our DFT code", "structure_from": "HSE06", "calculation": "the dielectric response", "qualified_as": {"refractive index": "of the electrons alone, at long wavelengths", "birefringence": "of the electrons alone, at long wavelengths; in size"}, "values": {"static permittivity": 8.39, "electronic permittivity": 4.56, "refractive index": 2.14, "birefringence": 0.26}, "details": {"static permittivity": "a mean over directions, with 9.51 along a and 6.13 along c of the calculated R-3m cell", "electronic permittivity": "a mean over directions, with 4.93 along a and 3.84 along c of the calculated R-3m cell", "refractive index": "a mean over directions, with 2.22 along a and 1.96 along c of the calculated R-3m cell"}, "vCPU_hours": 1.3, "longest_run": "Our DFT code, HSE06 DFPT permittivity and Born charges with their ground state (4 atoms, 108 k-points, 1,176-point k-mesh for the field's response in a reduced basis, 5×5×5 k-mesh for the exact exchange in that response): 3.2 min on 16 vCPUs (AMD EPYC)"}, {"method": "HSE06", "program": "our DFT code", "structure_from": "r²SCAN", "calculation": "the electrons' response", "qualified_as": {"electronic permittivity": "on the structure from r²SCAN", "refractive index": "on the structure from r²SCAN, of the electrons alone, at long wavelengths", "birefringence": "on the structure from r²SCAN, of the electrons alone, at long wavelengths; in size"}, "values": {"electronic permittivity": 4.58, "refractive index": 2.14, "birefringence": 0.263}, "details": {"electronic permittivity": "a mean over directions, with 4.95 along a and 3.85 along c of the calculated R-3m cell", "refractive index": "a mean over directions, with 2.22 along a and 1.96 along c of the calculated R-3m cell"}, "vCPU_hours": 0.92, "longest_run": "Our DFT code, HSE06 DFPT permittivity and Born charges with their ground state (4 atoms, 108 k-points, 1,176-point k-mesh for the field's response in a reduced basis, 5×5×5 k-mesh for the exact exchange in that response): 3.4 min on 16 vCPUs (AMD EPYC)"}, {"method": "HSE06+D3", "program": "our DFT code", "structure_from": "HSE06+D3", "calculation": "the dielectric response", "qualified_as": {"refractive index": "of the electrons alone, at long wavelengths", "birefringence": "of the electrons alone, at long wavelengths; in size"}, "values": {"static permittivity": 8.31, "electronic permittivity": 4.62, "refractive index": 2.15, "birefringence": 0.279}, "details": {"static permittivity": "a mean over directions, with 9.45 along a and 6.04 along c of the calculated R-3m cell", "electronic permittivity": "a mean over directions, with 5.01 along a and 3.84 along c of the calculated R-3m cell", "refractive index": "a mean over directions, with 2.24 along a and 1.96 along c of the calculated R-3m cell"}, "vCPU_hours": 0.85, "longest_run": "Our DFT code, HSE06 DFPT permittivity and Born charges with their ground state (4 atoms, 128 k-points, 128-point k-mesh for the field's response in a reduced basis, 5×5×5 k-mesh for the exact exchange in that response): 2.5 min on 16 vCPUs (AMD EPYC)"}, {"method": "HSEsol", "program": "our DFT code", "structure_from": "HSEsol", "calculation": "the dielectric response", "qualified_as": {"refractive index": "of the electrons alone, at long wavelengths", "birefringence": "of the electrons alone, at long wavelengths; in size"}, "values": {"static permittivity": 8.33, "electronic permittivity": 4.64, "refractive index": 2.15, "birefringence": 0.281}, "details": {"static permittivity": "a mean over directions, with 9.46 along a and 6.07 along c of the calculated R-3m cell", "electronic permittivity": "a mean over directions, with 5.04 along a and 3.85 along c of the calculated R-3m cell", "refractive index": "a mean over directions, with 2.24 along a and 1.96 along c of the calculated R-3m cell"}, "vCPU_hours": 2.6, "longest_run": "Our DFT code, HSEsol DFPT permittivity and Born charges with their ground state (4 atoms, 108 k-points, 1,176-point k-mesh for the field's response in a reduced basis, 5×5×5 k-mesh for the exact exchange in that response): 6.9 min on 16 vCPUs (Intel Xeon)"}, {"method": "PBE0", "program": "our DFT code", "structure_from": "PBE0", "calculation": "the dielectric response", "qualified_as": {"refractive index": "of the electrons alone, at long wavelengths", "birefringence": "of the electrons alone, at long wavelengths; in size"}, "values": {"static permittivity": 8.37, "electronic permittivity": 4.53, "refractive index": 2.13, "birefringence": 0.26}, "details": {"static permittivity": "a mean over directions, with 9.49 along a and 6.11 along c of the calculated R-3m cell", "electronic permittivity": "a mean over directions, with 4.89 along a and 3.81 along c of the calculated R-3m cell", "refractive index": "a mean over directions, with 2.21 along a and 1.95 along c of the calculated R-3m cell"}, "vCPU_hours": 2.3, "longest_run": "Our DFT code, PBE0 DFPT Γ-point phonons with their ground state (4 atoms, 432 k-points): 4.9 min on 16 vCPUs (AMD EPYC)"}, {"method": "r²SCAN with independent particles and HSE06's gap", "program": "our DFT code", "structure_from": "r²SCAN", "calculation": "an absorption spectrum", "qualified_as": {"electronic permittivity": "a mean over directions"}, "values": {"electronic permittivity": 4.59}, "vCPU_hours": 0.064, "longest_run": "Our DFT code, r²SCAN single point with independent-particle optics (4 atoms, 400 k-points, 11 empty bands): 22 s on 4 vCPUs (Intel Xeon)", "time_is_shared_with": ["r²SCAN with independent particles and HSE06's gap, at 589 nm", "r²SCAN with independent particles and HSE06's gap, at long wavelengths"]}, {"method": "r²SCAN with independent particles and HSE06's gap, at 589 nm", "program": "our DFT code", "structure_from": "r²SCAN", "calculation": "an absorption spectrum", "qualified_as": {"refractive index": "a mean over directions", "birefringence": "in size"}, "values": {"refractive index": 2.24, "birefringence": 0.367}, "vCPU_hours": 0.064, "longest_run": "Our DFT code, r²SCAN single point with independent-particle optics (4 atoms, 400 k-points, 11 empty bands): 22 s on 4 vCPUs (Intel Xeon)", "time_is_shared_with": ["r²SCAN with independent particles and HSE06's gap", "r²SCAN with independent particles and HSE06's gap, at long wavelengths"]}, {"method": "r²SCAN with independent particles and HSE06's gap, at long wavelengths", "program": "our DFT code", "structure_from": "r²SCAN", "calculation": "an absorption spectrum", "qualified_as": {"refractive index": "a mean over directions", "birefringence": "in size"}, "values": {"refractive index": 2.14, "birefringence": 0.281}, "vCPU_hours": 0.064, "longest_run": "Our DFT code, r²SCAN single point with independent-particle optics (4 atoms, 400 k-points, 11 empty bands): 22 s on 4 vCPUs (Intel Xeon)", "time_is_shared_with": ["r²SCAN with independent particles and HSE06's gap", "r²SCAN with independent particles and HSE06's gap, at 589 nm"]}, {"method": "r²SCAN0", "program": "our DFT code", "structure_from": "r²SCAN0", "calculation": "the dielectric response", "qualified_as": {"refractive index": "of the electrons alone, at long wavelengths", "birefringence": "of the electrons alone, at long wavelengths; in size"}, "values": {"static permittivity": 8.04, "electronic permittivity": 4.37, "refractive index": 2.09, "birefringence": 0.268}, "details": {"static permittivity": "a mean over directions, with 9.15 along a and 5.83 along c of the calculated R-3m cell", "electronic permittivity": "a mean over directions, with 4.73 along a and 3.64 along c of the calculated R-3m cell", "refractive index": "a mean over directions, with 2.18 along a and 1.91 along c of the calculated R-3m cell"}, "vCPU_hours": 2.7, "longest_run": "Our DFT code, r²SCAN0 DFPT Γ-point phonons with their ground state (4 atoms, 400 k-points): 7.3 min on 16 vCPUs (AMD EPYC)"}, {"method": "r²SCANh", "program": "our DFT code", "structure_from": "r²SCANh", "calculation": "the dielectric response", "qualified_as": {"refractive index": "of the electrons alone, at long wavelengths", "birefringence": "of the electrons alone, at long wavelengths; in size"}, "values": {"static permittivity": 8.57, "electronic permittivity": 4.83, "refractive index": 2.2, "birefringence": 0.319}, "details": {"static permittivity": "a mean over directions, with 9.71 along a and 6.3 along c of the calculated R-3m cell", "electronic permittivity": "a mean over directions, with 5.29 along a and 3.92 along c of the calculated R-3m cell", "refractive index": "a mean over directions, with 2.3 along a and 1.98 along c of the calculated R-3m cell"}, "vCPU_hours": 1.8, "longest_run": "Our DFT code, r²SCANh DFPT Γ-point phonons with their ground state (4 atoms, 400 k-points): 4.9 min on 16 vCPUs (AMD EPYC)"}], "GW and the Bethe–Salpeter equation": [{"method": "r²SCAN with independent particles and G₀W₀'s gap", "program": "our DFT code", "structure_from": "r²SCAN", "calculation": "an absorption spectrum", "qualified_as": {"electronic permittivity": "a mean over directions"}, "values": {"electronic permittivity": 4.62}, "vCPU_hours": 0.11, "longest_run": "Our DFT code, G₀W₀@r²SCAN quasiparticle energies with the basis correction, with their ground state (4 atoms, 256 k-points, 88 bands, 100 eV screening cutoff): 27 s on 4 vCPUs (Intel Xeon)", "time_is_shared_with": ["r²SCAN with independent particles and G₀W₀'s gap, at 589 nm", "r²SCAN with independent particles and G₀W₀'s gap, at long wavelengths"], "notes_on_the_results": {"notes": ["The compact d levels of Cu converge very slowly with the basis in GW, so where they form a band edge, the gap rests on our DFT code's correction for that basis, and may be off by a few tenths of an eV."]}}, {"method": "r²SCAN with independent particles and G₀W₀'s gap, at 589 nm", "program": "our DFT code", "structure_from": "r²SCAN", "calculation": "an absorption spectrum", "qualified_as": {"refractive index": "a mean over directions", "birefringence": "in size"}, "notes": ["A shift to G₀W₀'s gap, with no excitons to draw the absorption back down, tends to make the index and its dispersion too low, most where the gap is wide."], "values": {"refractive index": 2.25, "birefringence": 0.375}, "vCPU_hours": 0.11, "longest_run": "Our DFT code, G₀W₀@r²SCAN quasiparticle energies with the basis correction, with their ground state (4 atoms, 256 k-points, 88 bands, 100 eV screening cutoff): 27 s on 4 vCPUs (Intel Xeon)", "time_is_shared_with": ["r²SCAN with independent particles and G₀W₀'s gap", "r²SCAN with independent particles and G₀W₀'s gap, at long wavelengths"], "notes_on_the_results": {"notes": ["The compact d levels of Cu converge very slowly with the basis in GW, so where they form a band edge, the gap rests on our DFT code's correction for that basis, and may be off by a few tenths of an eV."]}}, {"method": "r²SCAN with independent particles and G₀W₀'s gap, at long wavelengths", "program": "our DFT code", "structure_from": "r²SCAN", "calculation": "an absorption spectrum", "qualified_as": {"refractive index": "a mean over directions", "birefringence": "in size"}, "notes": ["A shift to G₀W₀'s gap, with no excitons to draw the absorption back down, tends to make the index and its dispersion too low, most where the gap is wide."], "values": {"refractive index": 2.15, "birefringence": 0.285}, "vCPU_hours": 0.11, "longest_run": "Our DFT code, G₀W₀@r²SCAN quasiparticle energies with the basis correction, with their ground state (4 atoms, 256 k-points, 88 bands, 100 eV screening cutoff): 27 s on 4 vCPUs (Intel Xeon)", "time_is_shared_with": ["r²SCAN with independent particles and G₀W₀'s gap", "r²SCAN with independent particles and G₀W₀'s gap, at 589 nm"], "notes_on_the_results": {"notes": ["The compact d levels of Cu converge very slowly with the basis in GW, so where they form a band edge, the gap rests on our DFT code's correction for that basis, and may be off by a few tenths of an eV."]}}]}, "notes_on_the_results": {"notes_on_several_methods": [{"methods": ["LDA", "BLYP", "PBEsol in our DFT code, on the structure from PBEsol", "revPBE", "RPBE", "revPBE+D3", "r²SCAN in our DFT code, on the structure from r²SCAN", "r²SCAN+D3"], "note": "The k-mesh may be coarse for the vibrations. It wasn't refined further, since a small error in their forces would change the static permittivity by under 4%."}]}}